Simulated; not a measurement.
{"formula": "Sn", "space_group": "Fd-3m", "property": "the optical frequencies, with the atoms that move in each", "method": {"name": "lattice dynamics at Γ, starting from the crystal as relaxed in vdW-DF3-opt2", "program": "VASP 6.6.1", "run_in": "vdW-DF3-opt2", "as_run": ["VASP calculated the vibrations at Γ from displacements in vdW-DF3-opt2, for the relaxed crystal."], "in_general": "The harmonic frequencies at the zone centre of the primitive cell are calculated in the ground state's own method and magnetic order, for a metal or an insulator. They leave out the longitudinal shift, anharmonicity and the rest of the zone, so they can't show that a crystal is stable. Against 15 or more crystals' measurements, r²SCAN's and HSE06's highest frequency was typically 2 or 3% off, more if soft. Our DFT code gives the force constants, or VASP the forces on displaced atoms, from which our own scripts take them. The scripts impose the crystal's symmetry and the acoustic sum rule, and find the modes."}, "notes": ["VASP calculated the vibrations at Γ from displacements in vdW-DF3-opt2, for the relaxed crystal."], "structure": {"origin_choice": 2, "cell": {"a": 6.594}, "sites": [["Sn", "8a", 0.125, 0.125, 0.125]], "relaxed_in": "vdW-DF3-opt2", "starting_structure": "a measured one from the Crystallography Open Database"}, "values": {"lowest_optical_vibration_at_Γ_in_cm⁻¹": 176, "highest_vibration_at_Γ_without_the_longitudinal_shift_in_cm⁻¹": 176}, "notes_on_the_results": {"notes": ["Optical vibrations at Γ in cm⁻¹: 176 (×3).", "The root mean square of all the frequencies at Γ, with the three acoustic ones as zero, is 124 cm⁻¹."]}, "run_times": {"this_calculation": ["VASP, vdW-DF3-opt2 forces in one displaced cell for Γ phonons (2 atoms, 14×14×14 k-mesh): 1.8 min on 16 vCPUs (Intel Xeon)."]}}